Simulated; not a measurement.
{"formula": "Rb4AgAuAs2", "space_group": "C2/m", "property": "effective masses", "method": {"name": "r²SCAN+rVV10 without spin–orbit coupling or phonons, as the bare bands' conductivity masses, averaged over each edge's carriers at 300 K", "program": "The DFT code and BoltzTraP2 26.3.1", "known_error": "In our tests against HSE06 with spin–orbit coupling, r²SCAN's mean masses were 8% off for the electrons of 12 semiconductors and 13% off for the holes of nine, which were mostly too light."}, "notes": ["A carrier's mass is the harmonic mean over directions.", "The distance to the next band is the least at one k-point, among the states within 0.1 eV of the edge.", "Spin–orbit coupling on its heavy atoms can change the masses markedly.", "The remaining notes are on the crystal's structure and ground state.", "The gap in r²SCAN+rVV10 is typically 20 to 30% too narrow, by our tests."], "values": {"electron_mass_mₑ": 0.4, "electron_masses_by_direction_mₑ": {"at 4° from the normal to the ab plane": 0.21, "along b": 0.59, "at 4° from a": 0.88}, "electron_density_of_states_mass_mₑ": 0.48, "effective_density_of_conduction_states_at_300_K_per_cm3": 8.4e+18, "conduction_bottom_at": "Γ", "distance_to_the_next_conduction_band_eV": 0.26, "hole_mass_mₑ": 3.0, "hole_masses_by_direction_mₑ": {"along a": 1.9, "along b": 3.6, "along c": 5.0}, "hole_density_of_states_mass_mₑ": 3.2, "effective_density_of_valence_states_at_300_K_per_cm3": 1.4e+20, "valence_top_at": "Γ", "distance_to_the_next_valence_band_eV": 0.39}, "structure": {"cell": {"a": 7.908, "b": 10.367, "c": 6.204, "beta": 90.46}, "sites": [["Rb", "8j", 0.1466, 0.3292, 0.7468], ["Ag", "2a", 0, 0, 0], ["Au", "2c", 0, 0, 0.5], ["As", "4i", 0.2512, 0, 0.7492]], "relaxed_in": "r²SCAN+rVV10", "starting_structure": "a calculated one from the Open Quantum Materials Database"}, "ground_state": {"method": "r²SCAN+rVV10", "program": "dft", "energy_above_hull_meV_per_atom": 0, "magnetic_order": "none"}, "run_times": {"this_property": ["r²SCAN+rVV10 single point with band energies, 5 runs (8 atoms, 36 k-points): from 8 s (bands at 72 k-points) to 14 s (bands at 320 k-points) on 16 vCPUs (AMD EPYC), summing to 51 s.", "r²SCAN+rVV10 single point with band energies (8 atoms, 36 k-points, bands at 42 k-points): 17 s on 4 vCPUs (AMD EPYC).", "BoltzTraP2, band interpolation and Boltzmann transport (8 atoms, 5 bands, 622 irreducible k-points): 25 s on 4 vCPUs (AMD EPYC).", "Together these used 16 vCPU-minutes."]}}